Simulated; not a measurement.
{"formula": "Tl3Mn2CrF9", "space_group": "C2/m", "property": "altermagnetism and spin splitting", "method": {"name": "r²SCAN+U (U = 1.7 eV on Mn and 1 eV on Cr)", "program": "dft", "known_error": "Its classing of a given order agreed with a second analysis for all 137 antiferromagnets in our tests, so it is as sure as the calculated order and structure."}, "notes": ["The values leave out spin–orbit coupling.", "The remaining notes are on the crystal's structure and ground state.", "In our tests on five chlorides and bromides, the gap in r²SCAN with a U was up to 1.5 eV too narrow. We have tested no fluoride, whose gap may be several eV too narrow.", "With spin–orbit coupling a gap in r²SCAN+U is usually too narrow, so it needn't be nearer the real one than the gap without.", "r²SCAN+U can choose the wrong magnetic order, or give one to a crystal that really has none.", "With a U, an order of the d orbitals can distort a crystal far more than it really does."], "caution": "The crystal's structure or ground state is in some doubt; see the notes after the results.", "structure": {"cell": {"a": 10.587, "b": 5.891, "c": 7.36, "beta": 92.92}, "sites": [["Tl", "2a", 0, 0, 0], ["Tl", "4i", 0.3277, 0, 0.6646], ["Mn", "4i", 0.3386, 0, 0.1656], ["Cr", "2c", 0, 0, 0.5], ["F", "2b", 0, 0.5, 0], ["F", "4e", 0.25, 0.25, 0], ["F", "4i", 0.1856, 0, 0.3321], ["F", "8j", 0.0734, 0.2413, 0.666]], "relaxed_in": "r²SCAN+U (U = 1.7 eV on Mn and 1 eV on Cr)", "starting_structure": "a calculated one from the Alexandria database"}, "values": {"is_altermagnet": false, "largest_spin_moment_within_a_sphere_μB": 4.22}, "ground_state": {"method": "r²SCAN+U", "program": "dft", "energy_above_hull_meV_per_atom": 20, "magnetic_order": "antiferromagnetic"}, "notes_on_the_results": {"notes": ["In the calculated order, spins are parallel out to 4.15 Å, and opposed in all of the Mn–Mn pairs at 4.20 Å and in none at 4.30 Å. The real crystal's pattern can be another.", "It isn't an altermagnet, since a translation takes one spin's atoms to the other's, which makes the two spins' bands the same at every k-point. None of the orders that were searched is one.", "The remaining notes are on the crystal's structure and ground state.", "The crystal's relaxation began in space group P-3m1 with 15 atoms in the primitive cell, and didn't keep that symmetry.", "The ground state's band edges weren't searched for again with spin–orbit coupling, so its gap with that may be too wide."]}}